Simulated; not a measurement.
{"formula": "ZrSiS", "space_group": "P4/nmm", "property": "the optical frequencies, with the atoms that move in each", "method": {"name": "lattice dynamics at Γ, starting from the crystal as relaxed in revPBE", "program": "our DFT code", "run_in": "revPBE", "as_run": ["Our DFT code calculated the vibrations at Γ by perturbation theory in revPBE, for the relaxed crystal."], "in_general": "The harmonic frequencies at the zone centre of the primitive cell are calculated in the ground state's own method and magnetic order, for a metal or an insulator. They leave out the longitudinal shift, anharmonicity and the rest of the zone, so they can't show that a crystal is stable. Against 15 or more crystals' measurements, r²SCAN's and HSE06's highest frequency was typically 2 or 3% off, more if soft. Our DFT code gives the force constants, or VASP the forces on displaced atoms, from which our own scripts take them. The scripts impose the crystal's symmetry and the acoustic sum rule, and find the modes."}, "notes": ["Our DFT code calculated the vibrations at Γ by perturbation theory in revPBE, for the relaxed crystal."], "values": {"lowest_optical_vibration_at_Γ_in_cm⁻¹": 128, "highest_vibration_at_Γ_without_the_longitudinal_shift_in_cm⁻¹": 336}, "structure": {"origin_choice": 2, "cell": {"a": 3.568, "c": 8.192}, "sites": [["Zr", "2c", 0.25, 0.25, 0.2681], ["Si", "2a", 0.75, 0.25, 0], ["S", "2c", 0.25, 0.25, 0.623]], "relaxed_in": "revPBE", "starting_structure": "a measured one from the Crystallography Open Database"}, "notes_on_the_results": {"notes": ["Optical vibrations at Γ in cm⁻¹, each with the element that has the largest share of its kinetic energy: 128 (×2, 84% Zr), 185 (77% Zr), 188 (×2, 77% Si), 253 (79% S), 267 (×2, 61% S), 284 (77% S), 297 (100% Si), 299 (×2, 78% S), 331 (77% Si), 336 (×2, 90% Si).", "Each element's frequency in cm⁻¹, if one of its atoms moved in every primitive cell, all in step, with the other atoms held, as a root mean square over sites and directions: Zr 179, Si 276 and S 251. That leaves out the forces between an atom and its own copies, the nearest 3.6 Å away, so an atom that moved alone could be far faster. The root mean square of all the frequencies at Γ, with the three acoustic ones as zero, is 239 cm⁻¹."]}, "run_times": {"this_calculation": ["Our DFT code, revPBE DFPT Γ-point phonons with their ground state (6 atoms, 784 k-points): 68 s on 16 vCPUs (Intel Xeon)."]}}